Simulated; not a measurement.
{"formula": "SrSeO3", "space_group": "P2_1/c", "property": "refractive index and optical absorption", "method": {"name": "r²SCAN+rVV10 by independent particles, moved to HSE06's gap, without excitons, local fields, phonons or spin–orbit coupling", "program": "dft", "known_error": "In our tests on 54 crystals with direct gaps over 1.2 eV, it missed the refractive index measured below the gap by 3% on average, while Abbe numbers were about a quarter too high, and absorption near the edge was often only half the measured."}, "notes": ["Local fields, which are strong in a molecule or a molecular ion, would lower the index most along its bonds, and can halve the birefringence.", "Coordinates of k are in the reciprocal axes of the conventional cell.", "The remaining notes are on the crystal's structure and ground state.", "The gap in r²SCAN+rVV10 is typically 20 to 30% too narrow, by our tests."], "caution": "The crystal's structure or ground state is in some doubt; see the notes after the results.", "values": {"refractive_index_at_long_wavelengths": 1.85, "electronic_permittivity": 3.43, "refractive_index_at_589_nm": 1.88, "refractive_index_at_589_nm_by_polarisation": {"at 19° from a": 1.82, "along b": 1.89, "at 24° from c": 1.93}, "birefringence_at_long_wavelengths": 0.1, "birefringence_at_589_nm": 0.106, "abbe_number": 41, "onset_of_direct_absorption_at_1_per_μm_eV": 5.9, "onset_above_band_gap_eV": 0.01, "onset_of_direct_absorption_at_10_per_μm_eV": 6.07, "direct_absorption_at_589_nm_per_μm": 0, "efficiency_of_an_ideal_solar_cell_0.5_μm_thick_by_direct_absorption_percent": 0.0}, "structure": {"cell": {"a": 5.706, "b": 6.486, "c": 8.132, "beta": 95.38}, "sites": [["Sr", "4e", 0.1454, 0.215, 0.1746], ["Se", "4e", 0.3424, 0.6927, 0.0823], ["O", "4e", 0.0966, 0.6584, 0.5973], ["O", "4e", 0.3539, -0.0628, 0.7657], ["O", "4e", 0.2296, 0.5087, 0.9479]], "relaxed_in": "r²SCAN+rVV10", "starting_structure": "a calculated one from the Alexandria database"}, "ground_state": {"method": "r²SCAN+rVV10", "program": "dft", "energy_above_hull_meV_per_atom": 71, "magnetic_order": "none"}, "notes_on_the_results": {"notes": ["Every transition is moved up by 1.04 eV, which makes the least direct gap 5.90 eV, as in HSE06. That is also its band gap, to within 0.02 eV.", "The transition across r²SCAN+rVV10's least direct gap, at the zone-boundary point k = (0.5, 0, 0), is allowed: its Kane energy 2|p|²/m is 1.04 eV, as a mean over polarisations.", "Some polarisation reaches 1 per μm at 5.90 eV, and at 6.03 eV all of them do, a spread of 0.13 eV. The first polarisation lies at 29° from a and the last at 34° from c, 79° apart.", "Up to 13 eV, the mean ε₂, smoothed by 0.1 eV, has peaks of 4.6 at 7.4 eV, 3.3 at 9.0 eV and 4.2 at 11.4 eV.", "The onsets share the error of HSE06's gap. In our tests on crystals other than halides to which it gave 4 to 6 eV, HSE06 missed 14 measured band gaps by 0.4 eV on average, nearly always too narrow, and 28 edges of absorption by as much, either way.", "The remaining notes are on the crystal's structure and ground state.", "The crystal's relaxation moved far from the starting structure.", "The crystal's strongest bonds, judged by their lengths, formed layers before its relaxation, and now form a three-dimensional network.", "The crystal lies 71 meV per atom above another structure of this formula, a measured one (COD 2213989) in space group P2_1/m."]}, "run_times": {"this_property": ["HSE06 single point with band energies (20 atoms, 24 k-points, bands at 4 k-points): 38 s on 16 vCPUs (Intel Xeon).", "r²SCAN+rVV10 single point with independent-particle optics (20 atoms, 60 k-points, 171 bands, k·p interpolation between the k-points): 2.0 min on 4 vCPUs (Intel Xeon).", "r²SCAN+rVV10 single point with independent-particle optics (20 atoms, 60 k-points, 1 k-point for the optics, 60 empty bands): 17 s on 16 vCPUs (Intel Xeon).", "Together these used 23 vCPU-minutes."]}}